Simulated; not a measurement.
{"formula": "Ba3SrBr8", "space_group": "I4/mmm", "property": "Bader charges", "method": {"name": "r²SCAN+rVV10, with Bader's analysis of the density", "program": "our DFT code", "known_error": "In our tests on over 100 crystals, our DFT code's and VASP's mean charges of an element differed by 0.01 e in the median, and by about 0.3 e at most, in perchlorates, where our DFT code's match a calculation with all the electrons."}, "notes": ["A Bader charge is not an oxidation state: in a salt it's usually smaller, and in an alloy it also counts how the atoms share the space.", "Our own script averages the atoms' charges, and gives any maximum of the density on a bond between two like atoms of a non-metal or metalloid to those atoms.", "The remaining notes are on the crystal's structure and ground state.", "The gap of a halide in r²SCAN+rVV10 is typically 25 to 35% too narrow, by our tests."], "structure": {"cell": {"a": 7.589, "c": 15.17}, "sites": [["Ba", "2a", 0, 0, 0], ["Ba", "4d", 0, 0.5, 0.25], ["Sr", "2b", 0, 0, 0.5], ["Br", "16m", 0.245, 0.245, 0.3773]], "relaxed_in": "r²SCAN+rVV10", "starting_structure": "a calculated one from the Alexandria database"}, "values": {"mean_charges_e": {"Ba": 1.58, "Sr": 1.63, "Br": -0.8}, "mean_basin_volumes_Å3": {"Ba": 27.4, "Sr": 20.2, "Br": 39.6}}, "ground_state": {"method": "r²SCAN+rVV10", "program": "our DFT code", "energy_above_hull_meV_per_atom": 30, "magnetic_order": "none"}, "notes_on_the_results": {"notes": ["The basins leave out 4% of the cell, where the density is under 0.001 electrons per bohr³."]}, "run_times": {"this_property": ["Our DFT code, r²SCAN+rVV10 single point with Bader charges (12 atoms, 5×5×5 k-mesh): 26 s on 4 vCPUs (Intel Xeon)."]}}